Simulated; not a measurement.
{"formula": "Ba2PbUS6", "space_group": "C2/m", "property": "effective masses", "method": {"name": "r²SCAN+rVV10 without spin–orbit coupling or phonons, as the bare bands' conductivity masses, averaged over each edge's carriers at 300 K", "program": "The DFT code and BoltzTraP2 26.3.1"}, "notes": ["A carrier's mass is the harmonic mean over directions.", "The distance to the next band is the least at one k-point, among the states within 0.1 eV of the edge.", "A density-of-states mass gives the effective density of states at 300 K, and can lie under the conductivity mass where a band isn't parabolic.", "Values are capped at 50 mₑ. A heavier mass is only rough, and the interpolation's noise can make it far too light.", "In reality an actinide's 5f bands are much changed by spin–orbit coupling and by correlation, which are left out, so the figures for any edge that is made of them are only a rough guide.", "Coordinates of k are in the reciprocal axes of the conventional cell.", "The remaining notes are on the crystal's structure and ground state.", "Without spin–orbit coupling, the gap in r²SCAN+rVV10 of a compound of Pb, Bi or Po can be far wider than the real one, as it is in PbTe and Bi₂Te₃.", "With spin–orbit coupling a gap in r²SCAN+rVV10 is usually too narrow, so it needn't be nearer the real one than the gap without."], "caution": "Some of these results are doubtful; see the notes after them.", "values": {"electron_mass_mₑ": "over 50", "electron_masses_by_direction_mₑ": {"along c": "over 50", "normal to the bc plane": "over 50", "along b": "over 50"}, "electron_density_of_states_mass_mₑ": 36, "effective_density_of_conduction_states_at_300_K_per_cm3": 5.5e+21, "conduction_bottom_at": "near k = (0.54, 0, −0.47)", "distance_to_the_next_conduction_band_eV": 0.2, "hole_mass_mₑ": 1.2, "hole_masses_by_direction_mₑ": {"at 7° from the normal to the bc plane": 0.7, "at 7° from c": 1.6, "along b": 1.8}, "hole_density_of_states_mass_mₑ": 1.1, "effective_density_of_valence_states_at_300_K_per_cm3": 3.1e+19, "valence_top_at": "Γ", "distance_to_the_next_valence_band_eV": 0.52}, "structure": {"cell": {"a": 12.556, "b": 7.213, "c": 7.55, "beta": 124.56}, "sites": [["Ba", "4i", 0.2472, 0, 0.7344], ["Pb", "2a", 0, 0, 0], ["U", "2d", 0, 0.5, 0.5], ["S", "4i", 0.2683, 0, 0.1671], ["S", "8j", 0.0604, 0.2569, 0.3284]], "relaxed_in": "r²SCAN+rVV10", "starting_structure": "a calculated one from the Alexandria database"}, "ground_state": {"method": "r²SCAN+rVV10", "program": "dft", "energy_above_hull_meV_per_atom": 27, "magnetic_order": "none"}, "notes_on_the_results": {"notes": ["The conduction band comes within 0.02 eV of its bottom at Γ too.", "Electrons, whose edge lies at a point near k = (0.54, 0, −0.47): 1100 mₑ along c, 1100 normal to the bc plane and 2300 along b, with a harmonic mean of 1300. Their band comes within 0.02 eV of that edge at Γ, where the gap counts as direct. Their density-of-states mass, with all bands and valleys, is 36.2 mₑ. At the edge's own wavevector, the next band lies 0.36 eV higher. Among the states within 0.1 eV of the edge, that vertical distance falls to about 0.20 eV.", "HSE06 puts the conduction bottom at zone-boundary point k = (0.5, 0.5, −0.5), so the electrons' masses may differ from these."], "on_the_method": {"known_error": "We have no test on bands as narrow as its electrons', whose masses depend strongly on the functional, and whose real carriers often hop as small polarons."}}, "run_times": {"this_property": ["r²SCAN+rVV10 single point with band energies, 5 runs (10 atoms, 100 k-points): from 9 s (bands at 161 k-points) to 14 s (bands at 320 k-points) on 16 vCPUs, summing to 62 s.", "r²SCAN+rVV10 single point with band energies (10 atoms, 100 k-points, bands at 1 k-point): 9 s on 4 vCPUs (Intel Xeon).", "BoltzTraP2, band interpolation and Boltzmann transport (10 atoms, 5 bands, 478 irreducible k-points): 5 s on 4 vCPUs (Intel Xeon).", "Together these used 17 vCPU-minutes."]}}